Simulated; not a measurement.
{"formula": "Mn4Pd5Ag", "space_group": "Pmmm", "property": "electric field gradients and quadrupole couplings", "method": {"name": "r²SCAN", "program": "our DFT code", "known_error": "In our tests on 74 crystals, none a known magnet or with a U, 83 quadrupole couplings lay typically 10% from the measured ones, but small ones can be far off, and in four salts with nearly degenerate d orbitals Fe's Mössbauer splittings were mostly 1.6 to 3 times too large."}, "notes": ["The gradients are for atoms at rest. Vzz is the tensor's principal value of largest size. A coupling is the size of eQVzz/h, for the isotope's tabulated quadrupole moment Q (Stone, IAEA, INDC(NDS)-0833, 2021). A site's number counts its element's sites in the structure's order.", "The gradients are those of the magnetic state, whose order, uneven filling of the orbitals or slight distortion can give a site a gradient or an asymmetry that the structure's symmetry forbids. Where it makes a site's atoms differ, the largest is given. An NQR line leaves out the hyperfine field of that order, which would split it.", "The remaining notes are on the crystal's structure and ground state.", "r²SCAN can give a metal moments that are too large, or that the real one lacks, and can choose the wrong order.", "r²SCAN's large moments on Mn made several metals' volumes over 5% too large in our tests."], "caution": "Some of these results are doubtful; see the notes after them.", "values": {"sites": {"Mn1": {"Vzz_1e21_V_per_m2": -1.43, "asymmetry": 0.17, "Vzz_axis": "along b", "isotope": "55Mn", "quadrupole_coupling_size_MHz": 11.4, "highest_NQR_line_MHz": 3.4}, "Mn2": {"Vzz_1e21_V_per_m2": -2.08, "asymmetry": 0.19, "Vzz_axis": "along b", "isotope": "55Mn", "quadrupole_coupling_size_MHz": 16.6, "highest_NQR_line_MHz": 4.95}, "Pd1": {"Vzz_1e21_V_per_m2": 4.59, "asymmetry": 0.25, "isotope": "105Pd", "quadrupole_coupling_size_MHz": 73.3, "highest_NQR_line_MHz": 21.7}, "Pd2": {"Vzz_1e21_V_per_m2": 5.15, "asymmetry": 0.28, "isotope": "105Pd", "quadrupole_coupling_size_MHz": 82.1, "highest_NQR_line_MHz": 24.3}, "Pd3": {"Vzz_1e21_V_per_m2": 3.43, "asymmetry": 0.29, "isotope": "105Pd", "quadrupole_coupling_size_MHz": 54.7, "highest_NQR_line_MHz": 16.2}, "Ag": {"Vzz_1e21_V_per_m2": 1.55, "asymmetry": 0.0}}}, "structure": {"cell": {"a": 2.872, "b": 3.606, "c": 14.501}, "sites": [["Mn", "2q", 0, 0, 0.099], ["Mn", "2q", 0, 0, 0.2979], ["Pd", "1f", 0.5, 0.5, 0], ["Pd", "2t", 0.5, 0.5, 0.1959], ["Pd", "2t", 0.5, 0.5, 0.3903], ["Ag", "1c", 0, 0, 0.5]], "relaxed_in": "r²SCAN", "starting_structure": "a calculated one from the Alexandria database"}, "ground_state": {"method": "r²SCAN", "program": "our DFT code", "energy_above_hull_meV_per_atom": 5, "magnetic_order": "antiferromagnetic"}, "notes_on_the_results": {"notes": ["By Löwdin's projections, Mn1's d orbitals hold 5.43 electrons, and dxy + dx²−y² − (dxz + dyz)/2 − dz² is −0.01, with z along the axis of Vzz; Mn2's d orbitals hold 5.44 electrons, and dxy + dx²−y² − (dxz + dyz)/2 − dz² is −0.02, with z along the axis of Vzz. These counts move charge from anions to cations, so they compare only between sites with like neighbours, and to about 0.03 electron. A positive imbalance makes Vzz more positive, but uneven p orbitals, which aren't counted, often outweigh it.", "The gradient at Pd1, Pd2 and Pd3 is what is left of large parts that cancel. In our repeats of gradients over 0.3 × 10²¹ V/m² that passed our other checks, our DFT code's and VASP's sizes differed by over a quarter at 3 of 36 sites of Pd and 12 of 55 of Pt.", "At Pd1, Pd2, Pd3 and Ag, a coarser mesh of k-points may change the gradient by up to a quarter, or by 0.04 × 10²¹ V/m² where it is small.", "The remaining notes are on the crystal's structure and ground state.", "The crystal's relaxation began in space group P4/mmm with 10 atoms in the primitive cell, and didn't keep that symmetry.", "Against the structure on which the magnetic orders were first compared, the lowest one's relaxation strains the crystal by up to 12.7%."]}, "run_times": {"this_property": ["Our DFT code, r²SCAN single point with electric field gradients, 2 runs (20 atoms, spin-polarised): 1.9 min (308 k-points) and 3.5 min (720 k-points) on 16 vCPUs (Intel Xeon).", "Our DFT code, r²SCAN single point (20 atoms, 280 k-points, spin-polarised): 2.0 min on 16 vCPUs (Intel Xeon).", "Together these used 2.0 vCPU-hours."]}}